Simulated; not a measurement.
{"formula": "(NH4)2NaGaF6", "space_group": "Fm-3m", "property": "effective masses", "method": {"name": "r²SCAN without spin–orbit coupling or phonons, as the bare bands' conductivity masses, averaged over each edge's carriers at 300 K", "program": "The DFT code and BoltzTraP2 26.3.1", "known_error": "We have no test on bands as narrow as its holes', whose masses depend strongly on the functional, and whose real carriers often hop as small polarons, while in our tests the electrons' masses of 12 semiconductors were 8% off HSE06's."}, "notes": ["The distance to the next band is the least at one k-point, among the states within 0.1 eV of the edge.", "The remaining notes are on the crystal's structure and ground state.", "The gap in r²SCAN is typically 20 to 30% too narrow, by our tests."], "structure": {"cell": {"a": 8.467}, "sites": [["Na", "4a", 0, 0, 0], ["Ga", "4b", 0.5, 0.5, 0.5], ["N", "8c", 0.25, 0.25, 0.25], ["H", "32f", 0.3195, 0.3195, 0.3195], ["F", "24e", 0.2762, 0, 0]], "relaxed_in": "r²SCAN", "starting_structure": "a calculated one from the Materials Project"}, "values": {"electron_mass_mₑ": 0.55, "electron_density_of_states_mass_mₑ": 0.55, "effective_density_of_conduction_states_at_300_K_per_cm3": 1e+19, "conduction_bottom_at": "Γ", "distance_to_the_next_conduction_band_eV": 3.68, "hole_mass_mₑ": 7.7, "hole_density_of_states_mass_mₑ": 23, "effective_density_of_valence_states_at_300_K_per_cm3": 2.7e+21, "valence_top_at": "Γ", "distance_to_the_next_valence_band_eV": 0.0}, "ground_state": {"method": "r²SCAN", "program": "dft", "energy_above_hull_meV_per_atom": 0, "magnetic_order": "none"}, "notes_on_the_results": {"notes": ["Three bands meet at the valence top."]}, "run_times": {"this_property": ["r²SCAN single point with band energies, 2 runs (18 atoms, 4×4×4 k-mesh): 6 s (bands at 20 k-points) and 7 s (bands at 50 k-points) on 4 vCPUs (AMD EPYC).", "r²SCAN single point with band energies, 3 runs (18 atoms, 4×4×4 k-mesh): from 7 s (bands at 109 k-points) to 10 s (bands at 320 k-points) on 16 vCPUs (AMD EPYC), summing to 24 s.", "BoltzTraP2, band interpolation and Boltzmann transport (18 atoms, 9 bands, 151 irreducible k-points): 11 s on 4 vCPUs (Intel Xeon).", "Together these used 8.0 vCPU-minutes."]}}